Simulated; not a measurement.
{"material": "amorphous Al₀.₅Si₀.₅N₁.₁₇ on monolayer WSe₂", "family": "amorphous insulators on monolayer channels", "design": {"channel": "WSe2", "host": "Al", "guest": "Si", "share": 0.5, "nitrogen": 1}, "what": "one periodic stack of amorphous Al₀.₅Si₀.₅N₁.₁₇ and monolayer WSe₂, with two interfaces", "formula": "Al37W12H8N89Se24Si37", "method": "A stack is periodic, with one perfect trigonal prismatic sheet of 12 formula units between the two faces of a film of the insulator. The film was melted and quenched alone by the learned potential PET-MAD, with every mass set to 25 u, and four hydrogens on each face, which extra anions balance (two H₂O in an oxide). Restraints kept it within 21 Å, the anions apart, and each hydrogen on an anion near its face. That potential, with D3's dispersion, laid the sheet on the film and set the stack's height. Then r²SCAN+rVV10 relaxed its atoms for up to about eight steps at Γ, and r²SCAN at one other k-point lined up the sheet and the film's middle by the potentials at their atoms. The insulator's edges are medians over 5 cells of the glass alone, which PET-MAD quenched and r²SCAN relaxed. They are from PBE0 with 1/ε∞ of exact exchange, in one snapshot of PET-MAD's zero-point and 300 K vibrations. The sheet is cut from the 2H crystal, as r²SCAN+rVV10 relaxes that. Its edges are the free sheet's in HSE06, each moved as spin–orbit coupling moves r²SCAN's. The code is our DFT code, but for the crystal, the spin–orbit shifts and the glass's ε∞, which are VASP's.", "check_against_measurements": {"summary": "This method failed its check, against 20 barriers for holes by photoemission on MoS₂ and WS₂ of one or more layers. A change of insulator was 1.31 eV off (root mean square), where 0.5 was allowed and predicting no change gives 1.28. The values were 1.0 eV off, and the worst, one each of TiO₂ and ZnO, 2.5 eV. Three changes of channel on silica were 0.95 eV off, against 0.57. Six conduction edges by internal photoemission were from 0.4 eV too low to 1.4 eV too high. These figures are from before hydrogen was tethered to the anions in the melt. The channel's gap, which the barrier for electrons subtracts, is unchecked, as are the density, the permittivity and the bonds.", "properties": {}}, "caveats": ["The barriers rest on the dipoles of the film's faces, which the potential and the assumed amount of hydrogen set, and the standard errors leave that out. The potential feels no long-range field, and nothing keeps a film unpolarised. So a stack's barriers are for the film's middle, between faces whose own can differ by 2 eV. An insulator that is grown on a sheet may meet it quite differently, and its screening of the sheet's gap isn't included.", "A stack has a gap if r²SCAN gives it over 0.3 eV at its one k-point. The others are averaged in, and the mean is unsound if they are the majority.", "By our own rule, a cell is partly crystallised if its cations' strongest Bragg peak is over half a perfect crystal's. Glassy ones have 0.15 to 0.4 of it, and some lie between.", "The hybrid's gaps of these glasses can miss those of real films by about 2 eV either way. Silica's is 9.9 eV against a measured 8.9 (Afanas'ev and Stesmans, 2000).", "The quick quench leaves defects in some films, such as molecules of water, or silicon with under four anions."], "this_stack": {"electron_barrier_ev": 0.502, "hole_barrier_ev": 1.998, "r2scan_gap_at_one_k_point_ev": 1.312}, "mean_of_all_stacks": {"electron_barrier_ev": 1.005, "hole_barrier_ev": 1.495, "percent_with_a_gap": 93.75}, "partly_crystallised": false, "strongest_bragg_peak_of_the_cations": 0.356, "closest_pair_across_without_hydrogen": {"atoms": "Se–N", "angstrom": 3.15}, "hydrogens_on_no_anion": 0, "oxygens_with_two_or_more_hydrogens": 0, "silicons_with_under_four_anions": 5, "quench_ps": 13.8, "structure_from_learned_potential": {"lattice_angstrom": [[11.424, 0.0, 0.0], [-5.712, 9.894, 0.0], [0.0, 0.0, 27.605]], "sites_fractional": [["W", 0.1725, 0.6968, 0.0541], ["Se", 0.8393, 0.3637, 0.994], ["Se", 0.8398, 0.3639, 0.1144], ["W", 0.3391, 0.0301, 0.0543], ["Se", 0.0058, 0.6974, 0.9944], ["Se", 0.0058, 0.6966, 0.1148], ["W", 0.1718, 0.1965, 0.0535], ["Se", 0.84, 0.864, 0.9943], ["Se", 0.8383, 0.863, 0.1148], ["W", 0.3398, 0.5334, 0.0524], ["Se", 0.0049, 0.1964, 0.9938], ["Se", 0.0073, 0.1979, 0.1146], ["W", 0.5061, 0.8639, 0.0546], ["Se", 0.1714, 0.5307, 0.9928], ["Se", 0.1737, 0.5305, 0.114], ["W", 0.5067, 0.3641, 0.0528], ["Se", 0.1722, 0.0289, 0.9939], ["Se", 0.1739, 0.0327, 0.1149], ["W", 0.6723, 0.6972, 0.0542], ["Se", 0.3386, 0.3632, 0.993], ["Se", 0.3396, 0.3673, 0.111], ["W", 0.8395, 0.0303, 0.0547], ["Se", 0.5081, 0.7003, 0.9937], ["Se", 0.5048, 0.696, 0.1144], ["W", 0.6729, 0.1969, 0.0543], ["Se", 0.3394, 0.863, 0.9938], ["Se", 0.3387, 0.8633, 0.1146], ["W", 0.839, 0.5303, 0.0543], ["Se", 0.5061, 0.1955, 0.9936], ["Se", 0.5059, 0.1981, 0.1139], ["W", 0.0061, 0.8641, 0.055], ["Se", 0.6736, 0.5315, 0.9934], ["Se", 0.6709, 0.5292, 0.1141], ["W", 0.0063, 0.3639, 0.054], ["Se", 0.6732, 0.0301, 0.9943], ["Se", 0.6728, 0.0308, 0.115], ["N", 0.7433, 0.0674, 0.5647], ["N", 0.0931, 0.9516, 0.7198], ["N", 0.3377, 0.2875, 0.2107], ["Al", 0.136, 0.5653, 0.6898], ["Si", 0.324, 0.187, 0.5173], ["N", 0.1, 0.7203, 0.6717], ["Si", 0.6283, 0.9756, 0.5131], ["Al", 0.406, 0.8651, 0.6572], ["N", 0.5768, 0.4498, 0.2599], ["N", 0.0883, 0.3009, 0.3558], ["N", 0.5673, 0.5189, 0.3605], ["Al", 0.8903, 0.3351, 0.6641], ["N", 0.5243, 0.5591, 0.5314], ["N", 0.2551, 0.2961, 0.5137], ["N", 0.6181, 0.6574, 0.7132], ["Si", 0.1016, 0.899, 0.2746], ["Al", 0.3398, 0.93, 0.4641], ["Si", 0.5362, 0.6719, 0.4841], ["Al", 0.7584, 0.4707, 0.5985], ["Al", 0.6275, 0.7994, 0.6781], ["N", 0.4879, 0.4055, 0.7888], ["Si", 0.2016, 0.3032, 0.314], ["N", 0.2533, 0.0396, 0.481], ["Al", 0.3686, 0.5936, 0.8411], ["N", 0.7683, 0.978, 0.488], ["N", 0.5224, 0.0334, 0.4892], ["N", 0.278, 0.5693, 0.3764], ["N", 0.5715, 0.2674, 0.3275], ["Si", 0.3216, 0.3042, 0.796], ["N", 0.0526, 0.6294, 0.5694], ["N", 0.4254, 0.2552, 0.6817], ["Si", 0.643, 0.4437, 0.8061], ["Si", 0.6526, 0.3572, 0.2771], ["N", 0.7231, 0.1047, 0.778], ["N", 0.8106, 0.2621, 0.3737], ["Si", 0.1183, 0.457, 0.368], ["Al", 0.4749, 0.3288, 0.3685], ["N", 0.8285, 0.6318, 0.6392], ["Al", 0.3423, 0.7474, 0.5463], ["N", 0.5344, 0.7146, 0.6243], ["N", 0.8054, 0.334, 0.6011], ["N", 0.4726, 0.684, 0.7895], ["N", 0.0711, 0.1247, 0.6341], ["Si", 0.5775, 0.2032, 0.4744], ["N", 0.9926, 0.0968, 0.7485], ["Al", 0.3551, 0.0251, 0.6057], ["Al", 0.8017, 0.9076, 0.4323], ["N", 0.7922, 0.5192, 0.4156], ["N", 0.2519, 0.0455, 0.2664], ["N", 0.2465, 0.8483, 0.7684], ["Al", 0.9048, 0.1769, 0.7726], ["N", 0.7736, 0.1542, 0.679], ["Si", 0.8816, 0.7977, 0.6155], ["Si", 0.0777, 0.6921, 0.5091], ["N", 0.4577, 0.5841, 0.8939], ["Al", 0.3484, 0.0332, 0.7905], ["Si", 0.2496, 0.0868, 0.3263], ["N", 0.0209, 0.2552, 0.4568], ["Al", 0.8144, 0.709, 0.5106], ["Si", 0.9723, 0.6034, 0.412], ["N", 0.5313, 0.8018, 0.5246], ["N", 0.5724, 0.4164, 0.6001], ["Si", 0.627, 0.1787, 0.792], ["N", 0.3024, 0.8438, 0.5942], ["N", 0.251, 0.1332, 0.7927], ["Si", 0.461, 0.1318, 0.6849], ["N", 0.5475, 0.8931, 0.7023], ["Si", 0.7163, 0.8276, 0.3255], ["Al", 0.2125, 0.8351, 0.3603], ["N", 0.695, 0.7155, 0.461], ["Si", 0.9826, 0.8769, 0.3811], ["N", 0.0402, 0.7658, 0.391], ["N", 0.7951, 0.0005, 0.3092], ["N", 0.6888, 0.2726, 0.2352], ["N", 0.2857, 0.5732, 0.5716], ["N", 0.5007, 0.2834, 0.5082], ["N", 0.7283, 0.7292, 0.2834], ["Al", 0.8477, 0.2182, 0.4363], ["Si", 0.0796, 0.9624, 0.483], ["Si", 0.3705, 0.592, 0.6289], ["Si", 0.7587, 0.098, 0.3525], ["N", 0.0068, 0.9419, 0.2354], ["Si", 0.1606, 0.6819, 0.7976], ["N", 0.9144, 0.4707, 0.7053], ["N", 0.0535, 0.8769, 0.6038], ["N", 0.9937, 0.6209, 0.8029], ["N", 0.992, 0.8949, 0.8142], ["N", 0.8094, 0.8035, 0.3763], ["Si", 0.5755, 0.4393, 0.5392], ["N", 0.0224, 0.5329, 0.366], ["N", 0.8278, 0.8574, 0.6642], ["Si", 0.8437, 0.9871, 0.5415], ["N", 0.1048, 0.1998, 0.2692], ["Al", 0.845, 0.2627, 0.5458], ["Si", 0.08, 0.0224, 0.7735], ["N", 0.1927, 0.5856, 0.7524], ["N", 0.1108, 0.7646, 0.2946], ["Al", 0.6046, 0.7228, 0.5691], ["Al", 0.9023, 0.7135, 0.7981], ["Si", 0.1278, 0.7673, 0.6088], ["Al", 0.2909, 0.6644, 0.4354], ["N", 0.3357, 0.4239, 0.6374], ["N", 0.3376, 0.8269, 0.4048], ["Al", 0.7333, 0.3666, 0.3708], ["Al", 0.6942, 0.1413, 0.6199], ["N", 0.0281, 0.3194, 0.5505], ["Si", 0.6748, 0.5753, 0.3023], ["N", 0.786, 0.5027, 0.3083], ["N", 0.4933, 0.1018, 0.8306], ["N", 0.376, 0.5883, 0.4668], ["N", 0.9998, 0.5621, 0.4688], ["N", 0.0079, 0.9862, 0.4306], ["N", 0.8789, 0.6883, 0.7308], ["Si", 0.4145, 0.4052, 0.2528], ["N", 0.3395, 0.4581, 0.292], ["N", 0.2513, 0.3959, 0.8112], ["Si", 0.4439, 0.3613, 0.6402], ["Si", 0.1821, 0.8737, 0.7126], ["Si", 0.0846, 0.2444, 0.5102], ["N", 0.2094, 0.6003, 0.8408], ["Al", 0.094, 0.4839, 0.5824], ["Al", 0.4808, 0.8581, 0.3661], ["Si", 0.5044, 0.1189, 0.3623], ["Al", 0.5745, 0.609, 0.7775], ["N", 0.5451, 0.2296, 0.414], ["N", 0.5336, 0.1192, 0.7372], ["Al", 0.8158, 0.462, 0.4793], ["N", 0.7183, 0.352, 0.7983], ["N", 0.7582, 0.2781, 0.4853], ["Al", 0.1825, 0.1307, 0.2296], ["N", 0.2476, 0.7589, 0.4932], ["Si", 0.1159, 0.0509, 0.5903], ["N", 0.2832, 0.1198, 0.5759], ["N", 0.8261, 0.0624, 0.4016], ["Si", 0.1479, 0.4596, 0.7992], ["Al", 0.9927, 0.0184, 0.6895], ["N", 0.3184, 0.968, 0.6764], ["N", 0.0009, 0.7942, 0.4993], ["Al", 0.0199, 0.1582, 0.4045], ["N", 0.2976, 0.2447, 0.3464], ["Al", 0.1489, 0.3073, 0.6366], ["Al", 0.9002, 0.4488, 0.7774], ["N", 0.9832, 0.3495, 0.7901], ["Si", 0.65, 0.059, 0.7215], ["Al", 0.4304, 0.5779, 0.3464], ["N", 0.5545, 0.7602, 0.3497], ["N", 0.3302, 0.0208, 0.3579], ["N", 0.3209, 0.67, 0.6713], ["Al", 0.3325, 0.4811, 0.5227], ["N", 0.0746, 0.4155, 0.6471], ["Al", 0.9611, 0.0368, 0.2857], ["N", 0.7193, 0.6097, 0.8135], ["N", 0.7514, 0.5262, 0.5292], ["N", 0.7963, 0.8143, 0.5632], ["N", 0.0656, 0.9752, 0.3313], ["Al", 0.7071, 0.6278, 0.404], ["Si", 0.93, 0.6191, 0.6892], ["N", 0.0246, 0.0573, 0.5327], ["Al", 0.9724, 0.608, 0.3157], ["Al", 0.3856, 0.7074, 0.7395], ["N", 0.584, 0.0311, 0.3508], ["N", 0.5234, 0.092, 0.6309], ["Si", 0.7711, 0.701, 0.6955], ["H", 0.7339, 0.3091, 0.2038], ["H", 0.6746, 0.1792, 0.2429], ["H", 0.9293, 0.874, 0.2145], ["H", 0.4082, 0.2734, 0.1933], ["H", 0.5574, 0.6159, 0.8903], ["H", 0.9819, 0.9207, 0.8483], ["H", 0.4146, 0.4957, 0.9124], ["H", 0.4973, 0.1143, 0.8666]]}, "structure_after_r2scan": {"lattice_angstrom": [[11.424, 0.0, 0.0], [-5.712, 9.894, 0.0], [0.0, 0.0, 27.605]], "sites_fractional": [["W", 0.1585, 0.7489, 0.0497], ["Se", 0.826, 0.4163, 0.9891], ["Se", 0.826, 0.4162, 0.11], ["W", 0.3251, 0.082, 0.0503], ["Se", 0.9918, 0.7496, 0.9894], ["Se", 0.9918, 0.7478, 0.1106], ["W", 0.1585, 0.2495, 0.0507], ["Se", 0.8262, 0.9161, 0.9895], ["Se", 0.8238, 0.9149, 0.1105], ["W", 0.3254, 0.5838, 0.0487], ["Se", 0.9927, 0.2489, 0.9895], ["Se", 0.9916, 0.2496, 0.1108], ["W", 0.4923, 0.916, 0.0498], ["Se", 0.158, 0.5829, 0.9884], ["Se", 0.1595, 0.5828, 0.11], ["W", 0.4914, 0.4165, 0.0493], ["Se", 0.1583, 0.0824, 0.9902], ["Se", 0.1584, 0.0822, 0.1113], ["W", 0.6578, 0.7489, 0.0494], ["Se", 0.3229, 0.4145, 0.989], ["Se", 0.3262, 0.4196, 0.1096], ["W", 0.8256, 0.0826, 0.05], ["Se", 0.4922, 0.7503, 0.9884], ["Se", 0.4914, 0.7487, 0.11], ["W", 0.6596, 0.2492, 0.0495], ["Se", 0.3253, 0.9161, 0.9894], ["Se", 0.3253, 0.915, 0.1105], ["W", 0.825, 0.5826, 0.0498], ["Se", 0.4914, 0.2483, 0.9893], ["Se", 0.4937, 0.2503, 0.1095], ["W", 0.9917, 0.9151, 0.0506], ["Se", 0.6588, 0.5827, 0.989], ["Se", 0.6577, 0.5824, 0.1101], ["W", 0.9928, 0.4162, 0.0496], ["Se", 0.6593, 0.0823, 0.9891], ["Se", 0.6588, 0.0825, 0.1104], ["N", 0.7461, 0.0559, 0.5657], ["N", 0.0971, 0.9405, 0.7214], ["N", 0.3337, 0.2831, 0.208], ["Al", 0.1386, 0.5535, 0.6922], ["Si", 0.3258, 0.1756, 0.5185], ["N", 0.1041, 0.7095, 0.6729], ["Si", 0.6312, 0.9631, 0.5142], ["Al", 0.4107, 0.8546, 0.6589], ["N", 0.5731, 0.4356, 0.2606], ["N", 0.0915, 0.289, 0.3569], ["N", 0.5684, 0.5064, 0.3607], ["Al", 0.8945, 0.3233, 0.6661], ["N", 0.5266, 0.5477, 0.5329], ["N", 0.2564, 0.2843, 0.5149], ["N", 0.6208, 0.6431, 0.7147], ["Si", 0.1008, 0.8891, 0.2733], ["Al", 0.3418, 0.9184, 0.4652], ["Si", 0.5374, 0.6592, 0.4854], ["Al", 0.7628, 0.4591, 0.5999], ["Al", 0.6306, 0.7865, 0.6802], ["N", 0.493, 0.3954, 0.7927], ["Si", 0.2036, 0.2925, 0.314], ["N", 0.2555, 0.0284, 0.4816], ["Al", 0.375, 0.584, 0.8433], ["N", 0.7705, 0.9636, 0.4893], ["N", 0.5259, 0.0209, 0.4896], ["N", 0.2782, 0.5571, 0.3776], ["N", 0.5761, 0.2567, 0.3289], ["Si", 0.3273, 0.2938, 0.799], ["N", 0.0561, 0.6176, 0.5703], ["N", 0.4338, 0.2459, 0.6835], ["Si", 0.65, 0.435, 0.8069], ["Si", 0.6488, 0.3421, 0.2764], ["N", 0.7284, 0.0945, 0.7799], ["N", 0.8137, 0.2512, 0.3737], ["Si", 0.1184, 0.4446, 0.3684], ["Al", 0.4763, 0.3153, 0.3698], ["N", 0.8329, 0.6204, 0.6404], ["Al", 0.3445, 0.7354, 0.5482], ["N", 0.5378, 0.7052, 0.6258], ["N", 0.8079, 0.3215, 0.6028], ["N", 0.4793, 0.6761, 0.7919], ["N", 0.075, 0.1137, 0.636], ["Si", 0.5776, 0.1907, 0.4748], ["N", 0.9996, 0.0882, 0.7499], ["Al", 0.3585, 0.0138, 0.6072], ["Al", 0.8026, 0.8955, 0.433], ["N", 0.7937, 0.5074, 0.4145], ["N", 0.251, 0.0363, 0.2646], ["N", 0.2522, 0.8381, 0.77], ["Al", 0.9106, 0.1665, 0.7752], ["N", 0.7764, 0.1432, 0.6809], ["Si", 0.8845, 0.7861, 0.6172], ["Si", 0.0806, 0.6796, 0.5098], ["N", 0.4724, 0.5776, 0.8953], ["Al", 0.355, 0.0231, 0.7919], ["Si", 0.2526, 0.0761, 0.3247], ["N", 0.0222, 0.2431, 0.4573], ["Al", 0.8178, 0.6981, 0.5118], ["Si", 0.9745, 0.5942, 0.4114], ["N", 0.5326, 0.7894, 0.526], ["N", 0.5776, 0.407, 0.6016], ["Si", 0.6316, 0.168, 0.7943], ["N", 0.3053, 0.8325, 0.5956], ["N", 0.258, 0.1237, 0.7937], ["Si", 0.4647, 0.1193, 0.6869], ["N", 0.5506, 0.8802, 0.7047], ["Si", 0.717, 0.8155, 0.3262], ["Al", 0.2132, 0.8234, 0.3594], ["N", 0.696, 0.703, 0.4618], ["Si", 0.9852, 0.8673, 0.3812], ["N", 0.0432, 0.7572, 0.3915], ["N", 0.796, 0.9881, 0.3097], ["N", 0.683, 0.2575, 0.2347], ["N", 0.2895, 0.5612, 0.5733], ["N", 0.5029, 0.2722, 0.5095], ["N", 0.7268, 0.7149, 0.2843], ["Al", 0.8493, 0.2082, 0.4365], ["Si", 0.082, 0.951, 0.4835], ["Si", 0.3742, 0.5822, 0.6312], ["Si", 0.7596, 0.0856, 0.3532], ["N", 0.0055, 0.9326, 0.2346], ["Si", 0.1661, 0.6708, 0.7996], ["N", 0.9215, 0.4607, 0.7071], ["N", 0.0559, 0.8655, 0.6049], ["N", 0.9993, 0.6103, 0.8047], ["N", 0.9999, 0.8854, 0.8159], ["N", 0.8114, 0.7929, 0.3768], ["Si", 0.5788, 0.4283, 0.5406], ["N", 0.0232, 0.5229, 0.3646], ["N", 0.8302, 0.845, 0.6657], ["Si", 0.8467, 0.9755, 0.5428], ["N", 0.1057, 0.1902, 0.2694], ["Al", 0.8464, 0.2525, 0.5467], ["Si", 0.0867, 0.0127, 0.7753], ["N", 0.1978, 0.5738, 0.7545], ["N", 0.1098, 0.7544, 0.2939], ["Al", 0.6074, 0.7122, 0.5705], ["Al", 0.9093, 0.7039, 0.7995], ["Si", 0.1309, 0.7558, 0.6101], ["Al", 0.2917, 0.6528, 0.4369], ["N", 0.3423, 0.415, 0.6409], ["N", 0.3371, 0.8152, 0.4053], ["Al", 0.7448, 0.3622, 0.367], ["Al", 0.6978, 0.13, 0.6218], ["N", 0.0285, 0.3109, 0.5498], ["Si", 0.6722, 0.5608, 0.3029], ["N", 0.786, 0.4885, 0.307], ["N", 0.4977, 0.0914, 0.8327], ["N", 0.3777, 0.5758, 0.4676], ["N", 0.002, 0.5519, 0.4681], ["N", 0.0099, 0.9754, 0.4312], ["N", 0.8846, 0.6784, 0.732], ["Si", 0.4119, 0.3952, 0.2519], ["N", 0.3392, 0.4489, 0.2921], ["N", 0.2578, 0.386, 0.8145], ["Si", 0.4536, 0.3559, 0.6434], ["Si", 0.1863, 0.8625, 0.7147], ["Si", 0.0855, 0.2336, 0.5112], ["N", 0.2158, 0.5904, 0.8431], ["Al", 0.0986, 0.4705, 0.5843], ["Al", 0.4812, 0.8461, 0.367], ["Si", 0.5051, 0.1064, 0.3633], ["Al", 0.5801, 0.6001, 0.7801], ["N", 0.5356, 0.2097, 0.4156], ["N", 0.5359, 0.1059, 0.7395], ["Al", 0.8174, 0.4505, 0.4787], ["N", 0.7235, 0.3414, 0.8001], ["N", 0.7591, 0.2664, 0.4854], ["Al", 0.1812, 0.1224, 0.2275], ["N", 0.2507, 0.7457, 0.4944], ["Si", 0.1192, 0.0403, 0.5919], ["N", 0.2858, 0.1068, 0.5767], ["N", 0.8256, 0.05, 0.4026], ["Si", 0.1536, 0.4492, 0.8023], ["Al", 0.996, 0.0059, 0.6915], ["N", 0.3213, 0.9573, 0.6779], ["N", 0.004, 0.7829, 0.5], ["Al", 0.0199, 0.1458, 0.4053], ["N", 0.3021, 0.2342, 0.3446], ["Al", 0.1571, 0.2956, 0.644], ["Al", 0.906, 0.4381, 0.7797], ["N", 0.989, 0.3388, 0.7928], ["Si", 0.6538, 0.0468, 0.7238], ["Al", 0.4306, 0.5655, 0.347], ["N", 0.5552, 0.7482, 0.3506], ["N", 0.3325, 0.008, 0.3551], ["N", 0.3238, 0.6594, 0.6733], ["Al", 0.3345, 0.4693, 0.5244], ["N", 0.0793, 0.4028, 0.6491], ["Al", 0.9621, 0.0273, 0.2855], ["N", 0.7266, 0.6001, 0.8142], ["N", 0.7545, 0.5146, 0.5297], ["N", 0.7988, 0.8031, 0.5647], ["N", 0.0676, 0.9637, 0.3308], ["Al", 0.7081, 0.6161, 0.4044], ["Si", 0.9345, 0.6078, 0.6908], ["N", 0.0266, 0.0464, 0.534], ["Al", 0.9733, 0.5952, 0.313], ["Al", 0.3909, 0.6974, 0.742], ["N", 0.5853, 0.019, 0.3522], ["N", 0.5262, 0.0787, 0.6325], ["Si", 0.7741, 0.6879, 0.6974], ["H", 0.7192, 0.2926, 0.2012], ["H", 0.654, 0.1589, 0.2388], ["H", 0.9277, 0.8655, 0.2136], ["H", 0.4037, 0.2723, 0.1886], ["H", 0.5735, 0.6412, 0.8915], ["H", 0.9954, 0.911, 0.8507], ["H", 0.4615, 0.4854, 0.902], ["H", 0.5031, 0.1044, 0.8689]]}, "definitions": "The barrier for holes is the channel's valence edge less the insulator's, and that for electrons is the insulator's conduction edge less the channel's. By our own rule, the glass's valence edge passes over one filled level for every 20 anions, which in oxides usually puts it 0.2 to 0.7 eV under the highest, and with nitrogen can put it further. Its conduction edge passes over up to as many empty levels that are spread over fewer than ten atoms.", "run_times": ["r²SCAN and HSE06 on the channel in our DFT code, 2 runs (3 to 12 atoms): 24 to 45 s each on 16 vCPUs (AMD EPYC, Intel Xeon).", "melt, quench and vibrations of the glass with PET-MAD, 6 runs (130 atoms): 1,259 to 3,785 s each on 4 vCPUs (AMD EPYC, Intel Xeon).", "r²SCAN relaxation of the glass in our DFT code, 5 runs (130 atoms): 117 to 394 s each on 16 vCPUs (AMD EPYC, Intel Xeon).", "levels of the glass in our DFT code, once with HSE06 and twice with dielectric-dependent PBE0, 5 runs (130 atoms): 137 to 277 s each on 16 vCPUs (AMD EPYC, Intel Xeon).", "r²SCAN relaxation of the glass in our DFT code, with no result: 255 s on 16 vCPUs (Intel Xeon).", "melt and quench of the film with PET-MAD, 16 runs (171 atoms): 2,177 to 3,302 s each on 4 vCPUs (AMD EPYC).", "relaxation of the sheet on the film with PET-MAD and D3, 16 runs (207 atoms): 359 to 943 s each on 4 vCPUs (AMD EPYC).", "r²SCAN+rVV10 relaxation of the stack in our DFT code, 16 runs (207 atoms): 64 to 144 s each on 16 vCPUs (AMD EPYC, Intel Xeon)."]}